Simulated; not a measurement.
{"formula": "MgRuZn3", "space_group": "P2/m", "property": "magnetic ground state among collinear orders", "method": {"name": "r²SCAN", "program": "dft", "known_error": "On metals with no moment on V to Ni or in an f shell in our tests, it told rightly whether a magnet has a net moment or is an antiferromagnet in 4 of 7, gave moments to 7 of 18 that have no magnetic order, and made weak magnets' moments several times too large. Its competing phases and elements may have used any of our builds. Put on one zero, their energies agreed within 0.13 meV per atom in nine of ten, but about one magnetic run in fifty ended in another state."}, "notes": ["The moments are spins alone, and a site's is that within a sphere whose radius is about 0.4 of its atom's shortest bond.", "A label such as Ru1 counts that element's sites, in the structure's order."], "caution": "Some of these results are doubtful; see the notes after them.", "values": {"magnetic_order": "antiferromagnetic", "kind_of_order_is_decided_in_this_method": false, "net_moment_μB_per_formula_unit": 0.0, "site_moments_μB": {"Ru1": [0.47, -0.47], "Ru2": [0.25, -0.25]}, "list_of_orders": [{"order": "parallel spins", "energy_meV_per_magnetic_atom": -0.9}, {"order": "no moments", "energy_meV_per_magnetic_atom": 0}]}, "structure": {"cell": {"a": 6.684, "b": 5.375, "c": 8.651, "beta": 110.83}, "sites": [["Mg", "2m", 0.1305, 0, 0.3099], ["Mg", "2n", 0.2673, 0.5, 0.8936], ["Ru", "2m", 0.2837, 0, 0.8862], ["Ru", "2n", 0.1447, 0.5, 0.3118], ["Zn", "2i", 0, 0.2413, 0], ["Zn", "2l", 0.5, 0.2656, 0.5], ["Zn", "4o", 0.1842, 0.2595, 0.6076], ["Zn", "4o", 0.4098, 0.2434, 0.1832]], "relaxed_in": "r²SCAN", "starting_structure": "a calculated one from the Alexandria database"}, "ground_state": {"method": "r²SCAN", "program": "dft", "energy_above_hull_meV_per_atom": 117}, "notes_on_the_results": {"notes": ["By their coarse meshes of k-points, the list's energies can be several meV off.", "The magnetic order is undecided, since the lowest states are too close to rank with confidence. One of them has a net moment of 0.3 μB per formula unit, and the values are for another. Spins are parallel out to 3.86 Å, and opposed in all of the Ru2–Ru2 pairs at 4.34 Å and in all at 4.71 Å. Only some starts reach its moments, and DFT often gives such a metal moments that the real one lacks, so this one's may not be real.", "This is the lowest state found from 34 collinear starts. The list's distances and energies, per Ru, are from rougher runs with fewer k-points, on the structure relaxed from parallel spins. With the two compared states relaxed and with the full k-points, this state lies 2.9 meV per Ru below the state without moments.", "The ground state leaves out spin–orbit coupling, which is strong on Ru, and can change or remove the moments, and with them the order and any gap."]}}